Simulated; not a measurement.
{"series": "Ions by the loss of X from MoCp(CO)2X, in the gas", "what_changes": "the ligand X", "about": "These values are gathered from the members' own records, and the series may have further members that aren't given here. A pair of members is compared in the methods that have both. The methods disagree on it if two put it in opposite orders, each by more than any stated margin, and it's otherwise too close to tell if one is within that margin. Signs are counted likewise. A percentage is null where the mean size is within the margin. Agreement between methods doesn't show that they're right.", "quantities": [{"quantity": "the threshold at 0 K of dissociative attachment, with the electron on what is lost, in eV", "methods_and_checks": ["A threshold is the least energy that an electron has to bring for the parts at rest, with no barrier or resonance calculated, and a negative one means that the step gives out energy. Single points in PySCF, in a triple-zeta basis with diffuse functions (quadruple zeta for CCSD(T)), on ωB97X-D3(BJ) structures, with a shared spin–orbit shift and, unless the value is vertical, zero-point energy. A member may never have been made. Each ion has the lowest form that any start reached. Other isomers weren't searched for, and may lie lower. Thresholds of attachment aren't checked against measurements."], "members": [{"member": "e⁻ + MoCp(allyl)(CO)2 → MoCp(CO)2 + allyl⁻ (X = allyl, allyl)", "ωB97M-V": 2.88, "PBE0-D3(BJ)": 2.95, "r²SCAN-D4": 2.86, "B2GP-PLYP-D3(BJ)": 3.23}, {"member": "e⁻ + MoCpH(CO)2 → MoCp(CO)2 + H⁻ (X = H)", "note": "The triplet of MoCpH(CO)2 lies too close to its singlet to be sure of its spin.", "ωB97M-V": 1.96, "PBE0-D3(BJ)": 2.04, "r²SCAN-D4": 1.99, "B2GP-PLYP-D3(BJ)": 2.15}, {"member": "e⁻ + MoCpCl(CO)2 → MoCp(CO)2 + Cl⁻ (X = Cl)", "note": "The triplet of MoCpCl(CO)2 lies too close to its singlet to be sure of its spin.", "ωB97M-V": 0.37, "PBE0-D3(BJ)": 0.38, "r²SCAN-D4": 0.42, "B2GP-PLYP-D3(BJ)": 0.49}], "agreement": {"margin": 0.05, "all methods": {"on_each_member's_sign": {"agree": 3, "disagree": 0}, "on_each_pair's_order": {"agree": 3, "disagree": 0}}, "PBE0-D3(BJ) against ωB97M-V": {"on_each_member's_sign": {"agree": 3, "disagree": 0}, "on_each_pair's_order": {"agree": 3, "disagree": 0}, "mean_difference": 0.0533, "mean_absolute_difference_as_percent_of_the_mean_size": 3.1, "mean_absolute_difference_in_changes_between_members_as_percent_of_their_mean_size": 2.8}, "r²SCAN-D4 against ωB97M-V": {"on_each_member's_sign": {"agree": 3, "disagree": 0}, "on_each_pair's_order": {"agree": 3, "disagree": 0}, "mean_difference": 0.02, "mean_absolute_difference_as_percent_of_the_mean_size": 1.9, "mean_absolute_difference_in_changes_between_members_as_percent_of_their_mean_size": 2.8}, "B2GP-PLYP-D3(BJ) against ωB97M-V": {"on_each_member's_sign": {"agree": 3, "disagree": 0}, "on_each_pair's_order": {"agree": 3, "disagree": 0}, "mean_difference": 0.22, "mean_absolute_difference_as_percent_of_the_mean_size": 12.7, "mean_absolute_difference_in_changes_between_members_as_percent_of_their_mean_size": 9.2}}}, {"quantity": "the threshold at 0 K of dissociative ionisation, in eV", "methods_and_checks": ["A threshold is the least energy that an electron has to bring for the parts at rest, with no barrier or resonance calculated, and a negative one means that the step gives out energy. Single points in PySCF, in a triple-zeta basis with diffuse functions (quadruple zeta for CCSD(T)), on ωB97X-D3(BJ) structures, with a shared spin–orbit shift and, unless the value is vertical, zero-point energy. A member may never have been made. Each ion has the lowest form that any start reached. Other isomers weren't searched for, and may lie lower. The check that follows covers only the members that are marked as within it. On 16 measured thresholds of dissociative ionisation (of halomethanes, three hydrides and three carbonyls), ωB97M-V is off by a mean of 0.25 eV (2.1%), which passes the limit of 3% that was set beforehand, as do its trends."], "members": [{"member": "e⁻ + MoCp(allyl)(CO)2 → MoCp(CO)2⁺ + allyl + 2 e⁻ (X = allyl, allyl)", "note": "The singlet of MoCp(CO)2⁺ lies too close to its triplet to be sure of its spin.", "ωB97M-V": 10.15, "PBE0-D3(BJ)": 10.27, "r²SCAN-D4": 10.21, "B2GP-PLYP-D3(BJ)": 10.73}, {"member": "e⁻ + MoCpH(CO)2 → MoCp(CO)2⁺ + H + 2 e⁻ (X = H)", "note": "The triplet of MoCpH(CO)2 lies too close to its singlet to be sure of its spin. The singlet of MoCp(CO)2⁺ lies too close to its triplet to be sure of its spin.", "ωB97M-V": 9.5, "PBE0-D3(BJ)": 9.54, "r²SCAN-D4": 9.69, "B2GP-PLYP-D3(BJ)": 9.7}, {"member": "e⁻ + MoCpCl(CO)2 → MoCp(CO)2⁺ + Cl + 2 e⁻ (X = Cl)", "note": "The triplet of MoCpCl(CO)2 lies too close to its singlet to be sure of its spin. The singlet of MoCp(CO)2⁺ lies too close to its triplet to be sure of its spin.", "ωB97M-V": 10.74, "PBE0-D3(BJ)": 10.82, "r²SCAN-D4": 11.01, "B2GP-PLYP-D3(BJ)": 11.03}], "agreement": {"margin": 0.05, "all methods": {"on_each_member's_sign": {"agree": 3, "disagree": 0}, "on_each_pair's_order": {"agree": 3, "disagree": 0}}, "PBE0-D3(BJ) against ωB97M-V": {"on_each_member's_sign": {"agree": 3, "disagree": 0}, "on_each_pair's_order": {"agree": 3, "disagree": 0}, "mean_difference": 0.08, "mean_absolute_difference_as_percent_of_the_mean_size": 0.8, "mean_absolute_difference_in_changes_between_members_as_percent_of_their_mean_size": 6.5}, "r²SCAN-D4 against ωB97M-V": {"on_each_member's_sign": {"agree": 3, "disagree": 0}, "on_each_pair's_order": {"agree": 3, "disagree": 0}, "mean_difference": 0.173, "mean_absolute_difference_as_percent_of_the_mean_size": 1.7, "mean_absolute_difference_in_changes_between_members_as_percent_of_their_mean_size": 16.9}, "B2GP-PLYP-D3(BJ) against ωB97M-V": {"on_each_member's_sign": {"agree": 3, "disagree": 0}, "on_each_pair's_order": {"agree": 3, "disagree": 0}, "mean_difference": 0.357, "mean_absolute_difference_as_percent_of_the_mean_size": 3.5, "mean_absolute_difference_in_changes_between_members_as_percent_of_their_mean_size": 30.6}}}, {"quantity": "the threshold at 0 K of dissociative attachment, with the electron on what remains, in eV", "methods_and_checks": ["A threshold is the least energy that an electron has to bring for the parts at rest, with no barrier or resonance calculated, and a negative one means that the step gives out energy. Single points in PySCF, in a triple-zeta basis with diffuse functions (quadruple zeta for CCSD(T)), on ωB97X-D3(BJ) structures, with a shared spin–orbit shift and, unless the value is vertical, zero-point energy. A member may never have been made. Each ion has the lowest form that any start reached. Other isomers weren't searched for, and may lie lower. Thresholds of attachment aren't checked against measurements."], "members": [{"member": "e⁻ + MoCp(allyl)(CO)2 → MoCp(CO)2⁻ + allyl (X = allyl, allyl)", "ωB97M-V": 1.91, "PBE0-D3(BJ)": 1.77, "r²SCAN-D4": 1.56, "B2GP-PLYP-D3(BJ)": 1.83}, {"member": "e⁻ + MoCpH(CO)2 → MoCp(CO)2⁻ + H (X = H)", "note": "The triplet of MoCpH(CO)2 lies too close to its singlet to be sure of its spin. ", "ωB97M-V": 1.27, "PBE0-D3(BJ)": 1.04, "r²SCAN-D4": 1.03, "B2GP-PLYP-D3(BJ)": 0.8}, {"member": "e⁻ + MoCpCl(CO)2 → MoCp(CO)2⁻ + Cl (X = Cl)", "note": "The triplet of MoCpCl(CO)2 lies too close to its singlet to be sure of its spin. ", "ωB97M-V": 2.51, "PBE0-D3(BJ)": 2.32, "r²SCAN-D4": 2.35, "B2GP-PLYP-D3(BJ)": 2.14}], "agreement": {"margin": 0.05, "all methods": {"on_each_member's_sign": {"agree": 3, "disagree": 0}, "on_each_pair's_order": {"agree": 3, "disagree": 0}}, "PBE0-D3(BJ) against ωB97M-V": {"on_each_member's_sign": {"agree": 3, "disagree": 0}, "on_each_pair's_order": {"agree": 3, "disagree": 0}, "mean_difference": -0.187, "mean_absolute_difference_as_percent_of_the_mean_size": 9.8, "mean_absolute_difference_in_changes_between_members_as_percent_of_their_mean_size": 7.3}, "r²SCAN-D4 against ωB97M-V": {"on_each_member's_sign": {"agree": 3, "disagree": 0}, "on_each_pair's_order": {"agree": 3, "disagree": 0}, "mean_difference": -0.25, "mean_absolute_difference_as_percent_of_the_mean_size": 13.2, "mean_absolute_difference_in_changes_between_members_as_percent_of_their_mean_size": 15.3}, "B2GP-PLYP-D3(BJ) against ωB97M-V": {"on_each_member's_sign": {"agree": 3, "disagree": 0}, "on_each_pair's_order": {"agree": 3, "disagree": 0}, "mean_difference": -0.307, "mean_absolute_difference_as_percent_of_the_mean_size": 16.2, "mean_absolute_difference_in_changes_between_members_as_percent_of_their_mean_size": 31.5}}}]}